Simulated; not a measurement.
{"formula": "CuMn3Br8", "space_group": "C2/m", "property": "altermagnetism and spin splitting", "method": {"name": "r²SCAN+U+rVV10 (U = 1.7 eV on Mn)", "program": "dft", "known_error": "Its classing of a given order agreed with a second analysis for all 137 antiferromagnets in our tests, so it is as sure as the calculated order and structure."}, "notes": ["These values belong to the calculated collinear order, which may well not be the real one, and another order would have others.", "The remaining notes are on the crystal's structure and ground state.", "r²SCAN binds monovalent Cu in halides too weakly against divalent Cu and the metal, by 0.3 to 0.5 eV for each Cu atom in our tests against measurement. So it makes the real CuCl, CuBr and CuI unstable, and halides with less Cu too stable.", "r²SCAN+U+rVV10 can choose the wrong magnetic order, or give one to a crystal that really has none."], "caution": "The crystal's structure or ground state is in some doubt; see the notes after the results.", "values": {"is_altermagnet": false, "largest_spin_moment_within_a_sphere_μB": 4.54}, "structure": {"cell": {"a": 13.078, "b": 7.724, "c": 7.702, "beta": 126.17}, "sites": [["Cu", "2a", 0, 0, 0], ["Mn", "2b", 0, 0.5, 0], ["Mn", "4e", 0.25, 0.25, 0], ["Br", "4i", 0.231, 0, 0.2319], ["Br", "4i", 0.2463, 0, 0.7545], ["Br", "8j", -0.0003, 0.2514, 0.7563]], "relaxed_in": "r²SCAN+U+rVV10 (U = 1.7 eV on Mn)", "starting_structure": "a calculated one from the Alexandria database"}, "ground_state": {"method": "r²SCAN+U+rVV10", "program": "dft", "energy_above_hull_meV_per_atom": 23, "magnetic_order": "antiferromagnetic"}, "notes_on_the_results": {"notes": ["In the calculated order, spins are opposed in half of the Cu–Mn2 pairs at 3.80 Å and in half of the Mn1–Mn2 pairs at 3.80 Å. An element's sites are numbered as they come in the structure. The real crystal's pattern can be another.", "It isn't an altermagnet, since a translation takes one spin's atoms to the other's, which makes the two spins' bands the same at every k-point. None of the orders that were searched is one.", "The remaining notes are on the crystal's structure and ground state.", "In its magnetic order, a distortion shifts atoms by up to 0.01 Å, which is averaged out in the structure that is given.", "The crystal has moments on Cu, which has no U, and in our tests on such compounds so narrow a gap in r²SCAN+U+rVV10 was typically a seventh of HSE06's."]}}